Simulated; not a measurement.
{"series": "Zr adatoms at steps of Hf", "what_changes": "the step", "about": "These values are gathered from the members' own records, and the series may have further members that aren't given here. A pair of members is compared in the methods that have both. The methods disagree on it if two put it in opposite orders, each by more than any stated margin, and it's otherwise too close to tell if one is within that margin. Signs are counted likewise. A percentage is null where the mean size is within the margin. Agreement between methods doesn't show that they're right.", "quantities": [{"quantity": "barrier for hopping along the step's foot, in eV", "methods_and_checks": ["Plane-wave PAW in the DFT code. Sites and paths were searched on a learned potential that was corrected to each member's first method, and were converged in every semilocal one, while any hybrid's values are single points. The steps lie only four to six rows apart, and wider terraces weren't tried. That, the slab's thinness and its k-mesh can each move a small value by a large part of itself. A barrier for hopping is the highest saddle on the lowest route that was found from the adatom's lowest site to a copy of it, less that site's energy. Against 5 measured barriers along steps, r²SCAN+rVV10's median error is 35% (0.27 eV), and against 10 measured Ehrlich–Schwoebel barriers it is 0.15 eV (120% of their mean size), with 0.68 eV the worst. PBEsol's are 39% and 136%, and RPBE's 30% and 98%. Always guessing the median measured value would err by 18% and 0.05 eV (44%), so both miss our marks. It was noticed afterwards that one measured descent probably counts from a trap at the step's brink. Counted so, r²SCAN+rVV10's median error falls to 0.10 eV (85%), which still misses. Real steps have kinks, at which descent can be easier."], "members": [{"member": "a B step (with a triangular microfacet) of Hf(0001)", "note": "Its own record lists a doubt.", "PBEsol": 0.133, "r²SCAN+rVV10": 0.096, "RPBE": 0.089}, {"member": "an A step (with a square microfacet) of Hf(0001)", "note": "Its own record lists a doubt.", "PBEsol": 0.612, "r²SCAN+rVV10": 0.581, "RPBE": 0.606}], "agreement": {"margin": 0.02, "all methods": {"on_each_member's_sign": {"agree": 2, "disagree": 0}, "on_each_pair's_order": {"agree": 1, "disagree": 0}}, "r²SCAN+rVV10 against PBEsol": {"on_each_member's_sign": {"agree": 2, "disagree": 0}, "on_each_pair's_order": {"agree": 1, "disagree": 0}, "mean_difference": -0.034, "mean_absolute_difference_as_percent_of_the_mean_size": 9.1, "mean_absolute_difference_in_changes_between_members_as_percent_of_their_mean_size": 1.3}, "RPBE against PBEsol": {"on_each_member's_sign": {"agree": 2, "disagree": 0}, "on_each_pair's_order": {"agree": 1, "disagree": 0}, "mean_difference": -0.025, "mean_absolute_difference_as_percent_of_the_mean_size": 6.7, "mean_absolute_difference_in_changes_between_members_as_percent_of_their_mean_size": 7.9}}}, {"quantity": "adsorption energy at the step's foot, in eV", "methods_and_checks": ["Plane-wave PAW in the DFT code. Sites and paths were searched on a learned potential that was corrected to each member's first method, and were converged in every semilocal one, while any hybrid's values are single points. The steps lie only four to six rows apart, and wider terraces weren't tried. That, the slab's thinness and its k-mesh can each move a small value by a large part of itself. An adsorption energy is from the clean slab and the free atom, and is negative where the atom binds. Against 26 measured adsorption energies of metal atoms, nearly all on metals, r²SCAN+rVV10's median error is 26% (0.53 eV; always guessing the measured median gives 15%), and it binds too strongly in 21. That misses our mark of 10%."], "members": [{"member": "a B step (with a triangular microfacet) of Hf(0001)", "note": "Its own record lists a doubt.", "PBEsol": -6.607, "r²SCAN+rVV10": -5.844, "RPBE": -5.472}, {"member": "an A step (with a square microfacet) of Hf(0001)", "note": "Its own record lists a doubt.", "PBEsol": -6.497, "r²SCAN+rVV10": -5.747, "RPBE": -5.392}], "agreement": {"margin": 0.02, "all methods": {"on_each_member's_sign": {"agree": 2, "disagree": 0}, "on_each_pair's_order": {"agree": 1, "disagree": 0}}, "r²SCAN+rVV10 against PBEsol": {"on_each_member's_sign": {"agree": 2, "disagree": 0}, "on_each_pair's_order": {"agree": 1, "disagree": 0}, "mean_difference": 0.756, "mean_absolute_difference_as_percent_of_the_mean_size": 11.5, "mean_absolute_difference_in_changes_between_members_as_percent_of_their_mean_size": 11.8}, "RPBE against PBEsol": {"on_each_member's_sign": {"agree": 2, "disagree": 0}, "on_each_pair's_order": {"agree": 1, "disagree": 0}, "mean_difference": 1.12, "mean_absolute_difference_as_percent_of_the_mean_size": 17.1, "mean_absolute_difference_in_changes_between_members_as_percent_of_their_mean_size": 27.3}}}]}